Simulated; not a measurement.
{"formula": "Ca2Ru2GeSi", "space_group": "P4mm", "property": "optical response and colour of a metal", "method": {"name": "r²SCAN", "program": "dft", "known_error": "In our tests on 21 metals, its reflectance near 633 nm missed the measured one by 4 percentage points in the median, but by 19 to 28 in copper, TiN and AuAl₂, and in an earlier test by 38 in VN."}, "notes": ["The spectrum is that of independent particles, without local fields or spin–orbit coupling. The free electrons' damping isn't calculated, but taken as 0.1 eV. The transitions between bands are smeared by 0.1 eV, and their lifetimes, which would smooth peaks and dips, are left out.", "A reflectance is a flat surface's at normal incidence, and the colour is that of its mirror reflection in daylight. They and ε are means over polarisations. The film is free-standing and has that mean ε, and the sunlight is AM1.5G. The sphere is far smaller than the wavelength, and a value for a range is a mean over photon energy. The dip is the lowest clear local minimum from 390 to 750 nm, and its place is only rough.", "The lowest plasmon is taken as the first energy at which ε₁ rises through zero with an ε₂ under 2, or under 5 if that zero is sharp. The strongest peak of energy loss can lie far higher. Over 8 eV ε₁ often grazes zero, so the plasmon can be many eV wide, and another zero could have counted. Its energy hasn't been tested against measurement."], "structure": {"cell": {"a": 4.282, "c": 6.645}, "sites": [["Ca", "1a", 0, 0, 0], ["Ca", "1b", 0.5, 0.5, 0.3661], ["Ru", "2c", 0.5, 0, 0.6868], ["Ge", "1a", 0, 0, 0.4971], ["Si", "1b", 0.5, 0.5, 0.8485]], "relaxed_in": "r²SCAN", "starting_structure": "a calculated one from the Open Quantum Materials Database"}, "values": {"unscreened_plasma_energy_of_free_electrons_eV": 2.32, "least_unscreened_plasma_energy_over_polarisations_eV": 1.26, "polarisation_of_plasmon_and_onset": "across c", "lowest_plasmon_eV": 16.2, "interband_onset_eV": null, "reflectance_percent": {"450 nm": 35, "550 nm": 46, "633 nm": 43, "650 nm": 43}, "permittivity_at_633_nm": {"ε1": 4.5, "ε2": 13}, "dip_in_reflectance": {"wavelength_nm": 450, "reflectance_percent": 35}, "interband_ε2": {"0.5 eV": 2.4, "0.75 eV": 13, "1 eV": 34, "1.25 eV": 26, "1.5 eV": 20, "2 eV": 14, "3 eV": 11, "5 eV": 8.4}, "colour_CIELAB": {"L*": 72, "a*": -3, "b*": 9, "C*": 10}, "sunlight_absorbed_by_an_opaque_piece_percent": 52, "daylight_through_a_10_nm_film_percent": 33, "width_of_hyperbolic_range_eV": 0.08, "absorption_of_a_small_sphere_in_water_um2_per_um3": {"400 to 700 nm": 17, "700 to 1350 nm": 6.0}, "mean_interband_ε2_from_800_to_2500_nm": 21}, "ground_state": {"method": "r²SCAN", "program": "dft", "energy_above_hull_meV_per_atom": 0, "magnetic_order": "none"}, "notes_on_the_results": {"notes": ["The free electrons' plasma energy is 2.32 eV (2.7 across c and 1.3 along c). The plasmon is given for light polarised across c, where the crystal conducts best. That polarisation's ε₁ first rises through zero at 0.47 eV, but with an ε₂ of 9.3 that is too damped to count as a plasmon. The lowest zero that is sharp, or has little loss, is the plasmon at 16.20 eV.", "Up to 8 eV, the mean ε₂ of the transitions between bands has local peaks of 39 at 1.1 eV and 8.8 at 5.1 eV. For light polarised across c, the ε₂ of the transitions between bands is already over 1 at 0.3 eV, the lowest energy that is looked at, so no onset is given. A clear window, in which it stays under 1 just above the plasmon, is looked for only where the plasmon lies under 5 eV.", "At 633 nm, depending on the polarisation, it reflects 45% across c and 40% along c, a contrast of 5 points.", "Between 0.5 and 5 eV, a small sphere of it in water absorbs with its most prominent peak at 2.44 eV, where its cross-section for each volume is 22 μm² per μm³ and ε is 0.33 + 5.1i for the polarisation that absorbs most. By 5 eV that cross-section has risen further, to 48. The sphere's plasmon needs ε₁ near −3.5 and a small ε₂.", "From 0.32 eV to 0.40 eV the crystal is hyperbolic: ε₁ is negative for one polarisation and positive for another, and in both larger in size than ε₂. The loss matters least at 0.34 eV, where ε is −30 + 20i across c and 9.2 + 5.7i along c. Its lower end is set by the positive ε₁, and just beyond it ε is 5.9 + 6.9i along c. Its upper end is set by the negative ε₁, and just beyond it ε is −11 + 12i across c."]}, "run_times": {"this_property": ["r²SCAN single point with independent-particle optics (6 atoms, 490 k-points, 56 empty bands, k·p interpolation between the k-points): 6.5 min on 4 vCPUs (AMD EPYC)."]}}